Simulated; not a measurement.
{"film": "amorphous In–Ga–Zn oxide (In:Ga:Zn = 1:4:1)", "defect": "a doubly ionised oxygen vacancy", "series": "Oxygen vacancies in whole cells of amorphous In–Ga–Zn oxides, from film to film", "method": "Plane-wave PAW DFT in our DFT code, at the one k-point (¼, ¼, ¼) and at the film's own fixed lattice. r²SCAN found the structures, with the middle of a smooth cutoff at 330 eV in the searches and then at 540 eV. HSE06, DD-PBE0 and HISS are single points at those structures, at 510 eV. DD-PBE0 has 1/ε∞ = 0.294 of exact exchange, by the film's calculated ε∞, and HISS is a double range-separated hybrid. An even number of electrons was relaxed without spin, and then tested for a lower magnetic state in r²SCAN, but not in the hybrids. \"HSE06, relaxed\" has each structure converged again in HSE06. The search alone was at the k-point (½, ½, ½). A site is named by the metals about its O in the perfect film. A vacancy's site is the O's place that is left over when all O are matched to those by the least movement. The vacancy was relaxed at every O, and again with each near O halfway into it. Further starts came from a learned potential, which relaxed nine hard shakes at every O, and annealed the 16 lowest sites for 16 ps at up to 900 K. The neutral vacancy was relaxed at every O and about the lowest ionised forms, with metals drawn together, but had no anneal of its own, which may raise the level. A neutral form counts only if it keeps its electrons, though one that gives them to the conduction band may lie lower. A minimum or a hop wasn't kept if its atoms that move over 0.5 Å (16 or more, for a neutral form) form a chain across the cell, and so join their own images. A glass can relax for good when it's disturbed. So at low or limiting minima the defect was undone and the film relaxed, and any gain of over 0.05 eV was added back there, and at each minimum that is nearer to that film than to the first. That test can miss a gain, so a low site may still owe some of its depth to one. It can also find a gain that a form hadn't taken, which puts that form too high. A vacancy's O was put back in its own place and in other holes, 24 of them for the lowest sites. Hops between those minima were then tried in rounds, the likeliest to carry the flow first, by nudged elastic bands, and each saddle was converged and relaxed down both sides. It gets the lesser of their gains, and lies no lower than either. A converged elastic band also joins its own ends, at its top, and a low one that failed to was run longer, with twice the images. A band can step over a narrow saddle or a gain, or pass through a minimum or a hop that spans the cell, and so may join its ends too low. A minimum's chain across the cell was counted from the first film. But once the search had ended, up to two refused minima of charge +2 were tested further, if they lay over 0.05 eV under the lowest and had no chain as counted from a film that had relaxed for good. Each was kept if it stayed that low after more tests for a gain, and also after allowing for its change against plain vacancies in a cell four times as large. A gain that those tests found was also added back at any kept minimum that is nearer to its film than to every earlier one. The long-range barrier is the top of the lowest way that was found from a site to its own periodic image, over the cell's lowest site, without the zero-point energy. The diffusivity D is that of one defect in equilibrium on the whole periodic network, as the mean of three axes. The search aims at the lowest way in any direction, so D is often that of one channel, which repeats from cell to cell. Rates are from harmonic transition-state theory with quantum modes and no thermal expansion, times Skodje and Truhlar's tunnelling factor for a parabolic barrier. A prefactor is one saddle's rate divided by exp(−barrier/kT), so it includes the zero-point energy, which the barrier leaves out. Every method's rate has r²SCAN's prefactor, in which any other mode within 15 cm⁻¹ of zero counts as 15. The modes are the whole cell's, at the search's settings. A site's share of the time includes its vibrations' free energy, and a rate from the lowest site counts only for that site's share. Only the sites and saddles that matter most were converged at 540 eV, and have their own hybrids and modes. The rest keep the search's energies, moved as those moved on average, though a hybrid can reorder them by a few tenths of an eV. A linear fit of ours, of the hybrids' energies to interatomic distances, then picked any further minima of charge +2 that a hybrid might put under the lowest, and up to three of those were converged too. One was passed over if it lay in another relaxed film, or if its own or a neighbour's undoing showed a gain in r²SCAN, or by that fit one of over half its depth in a hybrid. No value is the fit's. It also picked saddles to converge, where their assumed heights made a hybrid's way across seem too low or too high. A step's free energy is never taken as lower than that of either end. Where unconverged minima more than halved D in that way, the weightiest were converged too. A missed hop would make D too low, and a missed deeper site too high. A real film also has rarer and deeper sites than one cell, and other defects that trap, so fewer defects should move more slowly there. A formation energy has the Fermi level at the same method's conduction edge, with the atoms at rest, counts O from ½O₂ and H from ½H₂, and has Kumagai and Oba's correction for a charge's images, as the mean over the cell's converged structures at that charge. The level is the Fermi level at which the lowest forms that were found at the two charges tie, wherever they lie in the cell. It's counted from that edge, so one in the gap is negative. D is the vacancy's, as the net flow of O that it carries, and not a tracer's. D at the edge is for the Fermi level at the conduction edge, if the ionised vacancy freely becomes the cell's lowest neutral one, which is assumed not to move. That one's hops would raise it, and a lower neutral form would lower it. It leaves out the charge +1, and the change in vibrations between those two. In, Ga and Zn count as bonded to O within 2.65, 2.35 and 2.5 Å, and to H within 2.45, 2.2 and 2.25. A bond to O is broken or made if it passes that by 0.15 Å on both sides. Each quantity is over those cells that have it.", "film's_making": "The film is modelled by 8 cubic, periodic and stoichiometric cells of 174 atoms, with no surface and no hydrogen of their own. A learned potential cooled each from a melt, at 10 K/ps from 1,900 to 700 K, at no pressure. r²SCAN relaxed the cells to zero pressure, though a cube keeps a shear stress of about 1 GPa, and aged them: it put a vacancy (neutral, and +2) or a proton at each O, or a hydride beside each metal atom, relaxed, undid that and relaxed again, and kept any form that was over 0.04 eV lower with no O–O or metal–metal bond. A wider search can still find lower ones. A sputtered or ALD film isn't made so, and its structure may differ.", "known_errors": {"sites": "In six cells of different compositions, r²SCAN's search for the ionised vacancy went on with more starts at every O, about 65% more hops and a longer anneal at 1,000 K, which lowered the lowest site in two, by 0.05 and 0.15 eV (2 and 10% of the long-range barrier). None of those cells was of lowered density. A minimum that is nearer to several relaxed films than to the first takes the greatest of their gains, which may be too much. At the search's own sites every method takes r²SCAN's gain, which the lowest has in about a third of the cells. Some of a site's depth in a hybrid may be a gain of the film's that r²SCAN lacks. The remaining tests were of defects at single sites in such films. Forms in five compositions were relaxed again in cells eight times as large, in r²SCAN at the lower cutoff and with no new search. Some bare vacancies then gave their electrons to the band, and fell by 0.4 to 1.5 eV (30% of r²SCAN's gap or more), so the small cell can hold forms that a film wouldn't. They were all three neutral ones whose filled level lay within 0.3 eV of the conduction edge, three of 13 from there to 0.7, and seven of nine at +1 within 0.6, but none of 13 deeper forms. With electrons kept at the defect, 39 levels moved by 0.05 eV (root mean square; 4% of that gap), and 81 formation energies by 0.06, but 20 others, in which more than five atoms move over 0.5 Å, by 0.18 (15%). At the same structures, 16 r²SCAN levels differed in VASP by 0.04 eV, and 40 formation energies by 0.07 (root mean squares; 3 and 5% of the gap). From each method's conduction edge, 29 levels lay on average 0.57 eV higher in r²SCAN than in the RPA with G₀W₀'s edge, and 0.40 higher in HSE06 (19 and 14% of G₀W₀'s gap). DD-PBE0's and HISS's differed from the RPA's by 2 and 5% of it (root mean squares), though their gaps are 17% wider.", "diffusion": "An ionised vacancy's change fills much of so small a cell, so one cell's figures are rough. In six cells of different compositions, r²SCAN's search went on with more starts at every O, about 65% more hops and a longer anneal at 1,000 K. That found a lower way across in three, by 0.10 to 0.32 eV, and moved the barrier by 0.13 eV (root mean square; 9%) and D at 300 °C by 0.9 of a decade. In 12 cells the lowest site and the two weightiest saddles were converged again in a cell eight times as large, in r²SCAN at the lower cutoff and with no new search. The heights of 19 saddles moved by 0.27 eV (root mean square; 19% of the mean barrier), and by up to 0.8, while 5 didn't converge. None of those cells was of lowered density. A minimum that is nearer to several relaxed films than to the first takes the greatest of their gains, which may be too much. At the search's own sites every method takes r²SCAN's gain, which the lowest has in about a third of the cells. Some of a site's depth in a hybrid may be a gain of the film's that r²SCAN lacks. The remaining tests were of single hops in such films. At the full cutoff and with opposite finite differences, 12 hops' r²SCAN prefactors moved by 0.08 of a decade (root mean square; 20%), but the harmonic approximation itself wasn't tested. At the same structures, 31 r²SCAN barriers differed in VASP by 0.05 eV (root mean square; 6%). Against the RPA at the same structures, 36 barriers of defects with H were on average 12% lower in r²SCAN, and 7 to 8% in HSE06 and DD-PBE0, while HISS's scattered by 12%. For 24 of bare vacancies, the root mean square difference was 5% in HSE06 and DD-PBE0, 10% in r²SCAN and 14% in HISS."}, "lab_check": {"sites": "We found no measured thermodynamic level or formation energy of this defect in an amorphous film, so those and their trends with composition are unchecked. In crystalline ZnO, each method makes the vacancy deep, with no stable +1 charge, as is observed. Its filled level's depth there was 32% (1.0 eV) less than its absorption peak's energy in HSE06, which misses our bar of 0.8 eV, and 9 to 11% less in DD-PBE0 and HISS. With no bar set, 53 neutral vacancies' filled levels in amorphous InGaZnO₄ were compared with the mean optical depths of states in two sorts of transistor, which were put down to vacancies only by comparison with DFT. On average HSE06's were 17 and 31% too shallow, DD-PBE0's 36 and 13% too deep, and HISS's within 15%. HSE06's gap of amorphous InGaZnO₄ is 21% under measured ones, and DD-PBE0's and HISS's are 8 to 9% over.", "diffusion": "We found no measured barrier or rate that is known to be this defect's, so these values are unchecked. Models of films' anneals and transistors' drift that were built on like calculations have missed their tests against measurements."}, "density_g/cm³": 5.53, "cells": 8, "the level (+2/0) between a cell's lowest forms, from the conduction edge, in eV": {"cells": 8, "mean": {"r²SCAN": 0.13, "HSE06": -0.1, "DD-PBE0": -0.56, "HISS": -0.38, "HSE06, relaxed": -0.13}, "standard_deviation": {"r²SCAN": 0.19, "HSE06": 0.19, "DD-PBE0": 0.19, "HISS": 0.18, "HSE06, relaxed": 0.19}, "least": {"r²SCAN": -0.05, "HSE06": -0.26, "DD-PBE0": -0.74, "HISS": -0.56, "HSE06, relaxed": -0.28}, "most": {"r²SCAN": 0.57, "HSE06": 0.34, "DD-PBE0": -0.13, "HISS": 0.03, "HSE06, relaxed": 0.31}}, "a cell's lowest formation energy at charge +2, with the Fermi level at the conduction edge, in eV": {"cells": 8, "mean": {"r²SCAN": 2.58, "HSE06": 2.78, "DD-PBE0": 3.76, "HISS": 3.65, "HSE06, relaxed": 2.84}, "standard_deviation": {"r²SCAN": 0.28, "HSE06": 0.33, "DD-PBE0": 0.35, "HISS": 0.37, "HSE06, relaxed": 0.32}, "least": {"r²SCAN": 1.94, "HSE06": 2.09, "DD-PBE0": 3.07, "HISS": 2.95, "HSE06, relaxed": 2.17}, "most": {"r²SCAN": 2.74, "HSE06": 3.1, "DD-PBE0": 4.15, "HISS": 4.07, "HSE06, relaxed": 3.16}}, "a cell's lowest formation energy at charge 0, with the Fermi level at the conduction edge, in eV": {"cells": 8, "mean": {"r²SCAN": 2.83, "HSE06": 2.58, "DD-PBE0": 2.64, "HISS": 2.88, "HSE06, relaxed": 2.58}, "standard_deviation": {"r²SCAN": 0.23, "HSE06": 0.27, "DD-PBE0": 0.27, "HISS": 0.27, "HSE06, relaxed": 0.27}, "least": {"r²SCAN": 2.32, "HSE06": 2.03, "DD-PBE0": 2.1, "HISS": 2.45, "HSE06, relaxed": 2.02}, "most": {"r²SCAN": 3.07, "HSE06": 2.83, "DD-PBE0": 2.92, "HISS": 3.2, "HSE06, relaxed": 2.82}}, "the long-range barrier at charge +2, in eV": {"cells": 8, "mean": {"r²SCAN": 1.45, "HSE06": 1.55, "DD-PBE0": 1.62, "HISS": 1.81, "HSE06, relaxed": 1.56}, "standard_deviation": {"r²SCAN": 0.35, "HSE06": 0.35, "DD-PBE0": 0.34, "HISS": 0.3, "HSE06, relaxed": 0.35}, "least": {"r²SCAN": 0.99, "HSE06": 1.12, "DD-PBE0": 1.2, "HISS": 1.49, "HSE06, relaxed": 1.13}, "most": {"r²SCAN": 2.05, "HSE06": 2.24, "DD-PBE0": 2.27, "HISS": 2.42, "HSE06, relaxed": 2.25}}, "D's activation energy from 100 to 400 °C, in eV": {"cells": 8, "mean": {"r²SCAN": 1.38, "HSE06": 1.5, "DD-PBE0": 1.56, "HISS": 1.75, "HSE06, relaxed": 1.5}, "standard_deviation": {"r²SCAN": 0.37, "HSE06": 0.38, "DD-PBE0": 0.36, "HISS": 0.31, "HSE06, relaxed": 0.38}, "least": {"r²SCAN": 0.88, "HSE06": 1.03, "DD-PBE0": 1.1, "HISS": 1.38, "HSE06, relaxed": 1.03}, "most": {"r²SCAN": 2.04, "HSE06": 2.24, "DD-PBE0": 2.27, "HISS": 2.39, "HSE06, relaxed": 2.24}}, "the formation energy at charge +2 at the top of the lowest way of hops across a cell, with the Fermi level at the conduction edge, in eV": {"cells": 8, "mean": {"r²SCAN": 4.03, "HSE06": 4.34, "DD-PBE0": 5.38, "HISS": 5.46, "HSE06, relaxed": 4.39}, "standard_deviation": {"r²SCAN": 0.28, "HSE06": 0.3, "DD-PBE0": 0.31, "HISS": 0.33, "HSE06, relaxed": 0.3}, "least": {"r²SCAN": 3.68, "HSE06": 3.99, "DD-PBE0": 5.03, "HISS": 5.1, "HSE06, relaxed": 4.03}, "most": {"r²SCAN": 4.44, "HSE06": 4.91, "DD-PBE0": 6.0, "HISS": 6.11, "HSE06, relaxed": 4.95}}, "log10 of D, in cm²/s, at 100 °C": {"cells": 8, "mean": {"r²SCAN": -20.3, "HSE06": -21.8, "DD-PBE0": -22.7, "HISS": -25.3, "HSE06, relaxed": -21.8}, "standard_deviation": {"r²SCAN": 5.4, "HSE06": 5.6, "DD-PBE0": 5.4, "HISS": 4.9, "HSE06, relaxed": 5.6}}, "log10 of D, in cm²/s, at 200 °C": {"cells": 8, "mean": {"r²SCAN": -16.4, "HSE06": -17.5, "DD-PBE0": -18.3, "HISS": -20.3, "HSE06, relaxed": -17.5}, "standard_deviation": {"r²SCAN": 4.4, "HSE06": 4.5, "DD-PBE0": 4.3, "HISS": 4.0, "HSE06, relaxed": 4.5}}, "log10 of D, in cm²/s, at 300 °C": {"cells": 8, "mean": {"r²SCAN": -13.8, "HSE06": -14.7, "DD-PBE0": -15.4, "HISS": -17.0, "HSE06, relaxed": -14.7}, "standard_deviation": {"r²SCAN": 3.7, "HSE06": 3.8, "DD-PBE0": 3.7, "HISS": 3.4, "HSE06, relaxed": 3.8}}, "log10 of D, in cm²/s, at 400 °C": {"cells": 8, "mean": {"r²SCAN": -12.0, "HSE06": -12.8, "DD-PBE0": -13.3, "HISS": -14.7, "HSE06, relaxed": -12.8}, "standard_deviation": {"r²SCAN": 3.3, "HSE06": 3.4, "DD-PBE0": 3.2, "HISS": 3.0, "HSE06, relaxed": 3.4}}, "log10 of D at the edge, in cm²/s, at 100 °C": {"cells": 8, "mean": {"r²SCAN": -20.4, "HSE06": -25.5, "DD-PBE0": -37.5, "HISS": -35.5, "HSE06, relaxed": -26.1}, "standard_deviation": {"r²SCAN": 5.4, "HSE06": 4.7, "DD-PBE0": 3.7, "HISS": 3.4, "HSE06, relaxed": 4.6}}, "log10 of D at the edge, in cm²/s, at 200 °C": {"cells": 8, "mean": {"r²SCAN": -16.4, "HSE06": -20.3, "DD-PBE0": -29.8, "HISS": -28.3, "HSE06, relaxed": -20.8}, "standard_deviation": {"r²SCAN": 4.4, "HSE06": 3.9, "DD-PBE0": 3.0, "HISS": 2.8, "HSE06, relaxed": 3.8}}, "log10 of D at the edge, in cm²/s, at 300 °C": {"cells": 8, "mean": {"r²SCAN": -13.9}, "standard_deviation": {"r²SCAN": 3.7, "HSE06": 3.3, "DD-PBE0": 2.5, "HISS": 2.4, "HSE06, relaxed": 3.3}}, "log10 of D at the edge, in cm²/s, at 400 °C": {"cells": 8, "mean": {"r²SCAN": -12.1, "HSE06": -14.5, "DD-PBE0": -21.1, "HISS": -20.2, "HSE06, relaxed": -14.8}, "standard_deviation": {"r²SCAN": 3.2, "HSE06": 3.0, "DD-PBE0": 2.1, "HISS": 2.2, "HSE06, relaxed": 2.9}}, "r²SCAN's_energy_at_charge_+2_after_a_plain_relaxation,_over_its_cell's_mean,_by_the_metals_about_the_O_eV": {"Ga4": "-0.51, with a standard deviation of 0.51 over 11 sites", "Ga3Zn": "-0.30, with a standard deviation of 0.78 over 28 sites", "In2Ga2": "-0.26, with a standard deviation of 0.74 over 23 sites", "InGa3": "-0.23, with a standard deviation of 0.91 over 18 sites", "GaZn2": "-0.19, with a standard deviation of 0.67 over 13 sites", "Ga2Zn2": "-0.14, with a standard deviation of 0.80 over 18 sites", "In2GaZn": "-0.11, with a standard deviation of 0.59 over 20 sites", "InGaZn": "-0.11, with a standard deviation of 0.69 over 61 sites", "InGa2": "-0.05, with a standard deviation of 0.82 over 184 sites", "In2Ga": "0.00, with a standard deviation of 0.69 over 38 sites", "InGaZn2": "0.00, with a standard deviation of 1.04 over 16 sites", "Ga2Zn": "0.10, with a standard deviation of 0.81 over 136 sites", "Ga3": "0.16, with a standard deviation of 0.89 over 177 sites", "InGa2Zn": "0.20, with a standard deviation of 0.67 over 42 sites"}}